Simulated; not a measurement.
{"material": "amorphous GeTe₄", "nominal_atomic_percent": {"Ge": 20.0, "Te": 80.0}, "how_its_cells_were_made": "A learned potential (a NEP) cooled 6 melts of about 100 atoms (starting temperature 1200 K) at 0.7 K/ps, under 0.3 GPa, and another, PET-MAD, annealed them. VASP, in r²SCAN+rVV10 without spin, then relaxed each glass's atoms and volume at 0 K. The melts were cooled under a load, which was chosen to bring six trial glasses near their measured densities. So fast a quench leaves more disorder than a real glass has, and the composition may really crystallise or unmix.", "cell": "Number 3 of 6. One cell's values scatter about the glass's.", "atoms_in_the_cell": {"Ge": 20, "Te": 80}, "structure": {"method": "A learned potential's quench, last relaxed in r²SCAN+rVV10 by our DFT code.", "cubic_cell_side_angstrom": 15.268, "positions_angstrom": {"Ge": [[12.14, 10.95, 11.71], [10.3, 7.28, 11.13], [15.15, 3.62, 10.09], [12.55, 7.72, 4.31], [11.72, 5.22, 10.7], [2.9, 8.61, 0.34], [3.36, 11.16, 9.13], [11.39, 12.47, 6.98], [15.02, 14.97, 5.16], [7.08, 5.38, 9.79], [5.96, 7.81, 2.52], [7.61, 13.52, 7.28], [9.13, 12.86, 13.59], [0.44, 3.31, 5.84], [7.16, 6.98, 13.21], [6.13, 5.68, 1.28], [10.04, 6.84, 0.99], [9.29, 0.64, 0.38], [6.19, 0.24, 13.62], [8.8, 3.81, 6.24]], "Te": [[10.98, 2.78, 9.88], [10.51, 12.05, 0.43], [5.04, 2.67, 11.02], [10.09, 1.87, 5.08], [2.46, 6.54, 11.48], [15.02, 8.19, 3.43], [1.06, 12.74, 5.28], [12.56, 4.44, 13.09], [3.49, 13.97, 5.89], [7.51, 7.63, 4.61], [4.9, 14.85, 9.63], [6.22, 12.13, 9.06], [12.16, 6.69, 14.73], [0.7, 9.29, 6.78], [14.96, 1.63, 1.82], [3.39, 7.96, 2.91], [10.02, 0.0, 13.18], [4.47, 14.09, 3.14], [1.56, 5.48, 4.99], [12.64, 8.84, 10.34], [12.12, 12.48, 4.47], [14.09, 0.55, 7.48], [4.57, 8.52, 8.76], [13.65, 12.09, 8.26], [11.14, 2.3, 1.18], [2.7, 3.64, 0.24], [6.87, 1.61, 0.5], [3.57, 9.9, 6.42], [5.72, 6.14, 6.14], [4.08, 11.36, 2.94], [1.57, 4.0, 12.02], [13.16, 1.26, 14.86], [8.44, 4.99, 12.18], [8.29, 3.14, 8.77], [14.7, 10.79, 2.43], [13.9, 5.69, 9.23], [4.33, 9.39, 12.92], [8.62, 8.62, 14.8], [6.55, 12.9, 13.95], [0.73, 10.97, 12.9], [9.54, 11.16, 11.7], [1.51, 1.51, 4.3], [6.48, 10.03, 7.03], [3.69, 0.87, 13.15], [0.24, 4.35, 1.27], [7.37, 1.22, 11.51], [9.2, 13.92, 2.11], [7.72, 0.62, 4.32], [13.31, 10.52, 14.08], [6.6, 9.95, 1.14], [4.48, 3.9, 2.35], [8.89, 7.24, 8.78], [12.25, 5.15, 4.16], [7.77, 12.0, 5.21], [13.16, 2.95, 6.27], [1.83, 11.15, 1.1], [6.18, 0.39, 6.94], [13.12, 13.19, 10.71], [2.46, 13.79, 8.84], [0.25, 7.78, 12.64], [1.86, 6.46, 7.55], [12.44, 8.57, 6.83], [0.54, 13.89, 13.4], [1.51, 2.45, 8.18], [4.91, 6.1, 14.26], [13.23, 13.38, 14.77], [10.34, 5.93, 6.53], [10.15, 10.21, 6.37], [9.94, 14.3, 8.11], [0.91, 10.13, 9.41], [12.97, 14.95, 3.55], [3.61, 4.31, 8.32], [0.48, 7.47, 0.15], [6.46, 3.71, 5.02], [10.65, 8.75, 2.78], [8.56, 4.67, 1.11], [13.63, 1.9, 11.2], [2.61, 14.35, 15.21], [3.53, 11.84, 11.84], [6.55, 8.67, 11.26]]}}, "density": {"method": "The volume that VASP's r²SCAN+rVV10 gave after the learned potential's quench.", "known_error": "It was about 4% under the measured density in 32 chalcogenide glasses and films.", "g_per_cm3": 5.44}, "thermal_conductivity": {"method": "Calculated by the harmonic theory of Allen and Feldman, in r²SCAN+rVV10 without spin, by our plane-wave PAW DFT code. That relaxed the cell's atoms again at its volume, to 0.003 eV/Å, and found its force constants by perturbation theory, at 300 eV and Γ. They were interpolated to 4×4×4 wavevectors, with the long-ranged forces of the Born charges. A mode's diffusivity sums its couplings to the others by the heat flux, and we gave that sum's delta function a Gaussian's standard deviation of 0.27 meV, which is four spacings of the lower half of the modes. The modes have Bose–Einstein statistics, and the structure is frozen at every temperature. Anharmonicity, the long free paths of sound waves, any electrons' heat and a film's interfaces are left out.", "known_error": "It usually reads low, and it failed its check on changes. For about 35 chalcogenide glasses and films at room temperature, it gave a median of about 0.75 of the measured value, and 0.6 to 1.15 for eight in ten. Most bulk selenides read about 0.7, as did Ge₂Sb₂Te₅, the best-measured film, while one laboratory's films and two Te-rich glasses mostly read high. It followed the changes among bulk Ge–Ga–Se glasses, but among like tellurides it did worse than assuming none. Other temperatures are unchecked, and many such glasses soften or crystallise below 600 K.", "at_300_k_w_per_m_k": 0.128, "along_x_y_and_z_at_300_k_w_per_m_k": [0.137, 0.122, 0.124], "by_temperature_w_per_m_k": {"100 K": 0.121, "150 K": 0.125, "200 K": 0.127, "250 K": 0.127, "300 K": 0.128, "400 K": 0.128, "500 K": 0.128, "600 K": 0.128}}, "dielectric_response": {"method": "Perturbation theory in r²SCAN+rVV10 by our DFT code, on one shifted k-point, with the ions' part from the harmonic modes at Γ. One soft mode can dominate that part in a cell.", "known_error": "These weren't checked against measurements, and defect levels in a quenched cell's gap can inflate them. In 99 chalcogenide cells the electronic constant was a median 6% above that of a method in VASP, and the static one 9%. In this cell, the program warned that the k-points may be too few for this response.", "electronic_dielectric_constant": 18.8, "static_dielectric_constant": 41.5, "mean_born_charges_e": {"Ge": 2.16, "Te": -0.54}}, "run_times": ["r²SCAN+rVV10 relaxation, perturbation theory with a field and Allen–Feldman sums in our DFT code (100 atoms): 3,378 s on 16 vCPUs (AMD EPYC)."]}